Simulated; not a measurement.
{"formula": "La3Mn2Sn7", "space_group": "Cmmm", "property": "Mössbauer parameters", "of": {"nucleus": "119Sn"}, "method": {"name": "r²SCAN", "program": "dft", "known_error": "In our tests its isomer shifts missed 27 measured ones by 0.12 mm/s on average, and its splittings were typically a quarter off, and too large for tin(II)."}, "notes": ["The parameters are for atoms at rest. Velocities are for the γ ray of 23.87 keV. The splitting has the sign of eQVzz, for the excited level's tabulated quadrupole moment Q of −132 mb (Stone, IAEA, INDC(NDS)-0833, 2021). A site's number counts its element's sites in the structure's order.", "The hyperfine field rests on the calculated magnetic order, leaves out its orbital and dipolar parts, and isn't given as a value. At Sb in Pd₂MnSb it was 15% too large (Phys. Rev. C 13, OSTI 7362589).", "The isomer shift is against CaSnO₃ or SnO₂, from the density at the nucleus by a straight line that is fitted to the measured shifts of 27 sites. How well it ranks similar crystals hasn't been tested.", "Spin–orbit coupling is left out, which can move the gradients at and beside Sn. In our tests it moved some heavy elements' by next to nothing, and Bi's in Bi₂Se₃ by over half.", "The gradients are those of the magnetic state, whose order, uneven filling of the orbitals or slight distortion can give a site a gradient or an asymmetry that the structure's symmetry forbids.", "The remaining notes are on the crystal's structure and ground state.", "r²SCAN puts grey tin, the reference for Sn, about 0.1 eV per atom too far below white tin, the metal (against the real difference in Mehl et al., arXiv:2010.07168). So a metal's formation energy can be about 0.1 eV too high for each Sn atom, as our fit to measured intermetallics also finds, with a wide scatter. That changes its energy above the hull only where elemental Sn is a competing phase.", "r²SCAN can give a metal moments that are too large, or that the real one lacks, and can choose the wrong order."], "caution": "The crystal's structure or ground state is in some doubt; see the notes after the results.", "values": {"sites": {"Sn1": {"isomer_shift_mm_per_s": 2.54, "quadrupole_splitting_mm_per_s": -1.89, "Vzz_1e21_V_per_m2": 22.8, "asymmetry": 0.06, "Vzz_axis": "along b", "contact_hyperfine_field_T": null}, "Sn2": {"isomer_shift_mm_per_s": 1.89, "quadrupole_splitting_mm_per_s": -1.22, "Vzz_1e21_V_per_m2": 14.4, "asymmetry": 0.35, "Vzz_axis": "along a", "contact_hyperfine_field_T": null}, "Sn3": {"isomer_shift_mm_per_s": 2.13, "quadrupole_splitting_mm_per_s": -1.92, "Vzz_1e21_V_per_m2": 23.2, "asymmetry": 0.03, "Vzz_axis": "along c", "contact_hyperfine_field_T": null}, "Sn4": {"isomer_shift_mm_per_s": 2.11, "quadrupole_splitting_mm_per_s": -1.9, "Vzz_1e21_V_per_m2": 22.9, "asymmetry": 0.01, "Vzz_axis": "along a", "contact_hyperfine_field_T": null}}, "mean_isomer_shift_mm_per_s": 2.11}, "structure": {"cell": {"a": 4.735, "b": 28.35, "c": 4.745}, "sites": [["La", "2a", 0, 0, 0], ["La", "4j", 0, 0.3171, 0.5], ["Mn", "4i", 0, 0.128, 0], ["Sn", "2c", 0.5, 0, 0.5], ["Sn", "4i", 0, 0.2208, 0], ["Sn", "4i", 0, 0.4132, 0], ["Sn", "4j", 0, 0.0866, 0.5]], "relaxed_in": "r²SCAN", "starting_structure": "a guess, made by putting other elements into another crystal's structure, and relaxing or resizing it with learned potentials"}, "ground_state": {"method": "r²SCAN", "program": "dft", "energy_above_hull_meV_per_atom": 46, "magnetic_order": "antiferromagnetic"}, "notes_on_the_results": {"notes": ["At Sn1 the calculation gives a contact hyperfine field of zero.", "At Sn2 the calculation gives a contact hyperfine field of size 10.1 T.", "At Sn3 the calculation gives a contact hyperfine field of size 0.7 T.", "At Sn4 the calculation gives a contact hyperfine field of zero.", "By Löwdin's projections, Sn1's valence shell holds 1.54 s and 2.41 p electrons, of which the p orbital along the axis of Vzz holds 0.65 electrons, and the two across it 0.88 each on average; Sn3's valence shell holds 1.48 s and 2.85 p electrons, of which the p orbital along the axis of Vzz holds 0.78 electrons, and the two across it 1.03 each on average; Sn4's valence shell holds 1.48 s and 2.85 p electrons, of which the p orbital along the axis of Vzz holds 0.79 electrons, and the two across it 1.03 each on average. These counts move charge from anions to cations, so they compare only between sites with like neighbours, and to about 0.03 electron. In our tests such counts followed large changes of a gradient, but not always those of about 10%. In a few test crystals an s electron was worth about +3.6 mm/s of shift, and a p electron −0.4.", "The remaining notes are on the crystal's structure and ground state.", "In its magnetic order, a distortion strains the crystal by up to 0.3% and shifts atoms by up to 0.02 Å, which is averaged out in the structure that is given."]}, "run_times": {"this_property": ["r²SCAN single point with electric field gradients, 2 runs (24 atoms, spin-polarised): 57 s (180 k-points) and 2.0 min (384 k-points) on 16 vCPUs (AMD EPYC).", "r²SCAN single point (24 atoms, 180 k-points, spin-polarised): 1.8 min on 16 vCPUs (AMD EPYC).", "Together these used 75 vCPU-minutes."]}}